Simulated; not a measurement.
{"formula": "HfRu6Al5", "space_group": "Immm", "property": "orbital make-up of the electronic states", "method": {"name": "r²SCAN, with Löwdin's projections of the states", "program": "our DFT code", "known_error": "In our tests on 61 crystals, our DFT code and VASP agreed within 0.05 eV on a centre and 1 point on a share nine times in ten, but another choice of orbitals often changes a share by 10 to 60% of itself, and typically moves a centre by 0.1 eV, or by 0.3 for an early metal's d and 0.7 for a metal's p."}, "notes": ["Our DFT code projects the states on free atoms' orbitals, made orthogonal by Löwdin's method, and our own script averages over energy, so counts and shares are approximate.", "A shell's centre is the mean energy of the middle 80% of its filled states, over all its element's atoms, and its marks are the means around their 10% and 90% points. Its count includes its share of the bonds, so a formally empty shell has one too.", "Energies are from the Fermi level, and states are counted down to −12 eV, or −17 for Hf 5d and Al 3p. A shell may have gaps between its marks, so its centre is a mean and needn't be a level. Weight in a distant band can pull a mark far out, and the centre too.", "Densities of states are of both spins, and are converged to about 5%, except beside narrow peaks and in dips. Those at the Fermi level are averaged over about 0.1 eV, so beside a steep edge they take in its tail.", "The rest of the states lies in shells that aren't named, such as most elements' outer s, or in no orbital, as between the atoms. Most metals' empty p shells aren't projected on, so their neighbours' counts and shares take in part of that weight.", "These states are calculated without spin–orbit coupling, which would split Hf 5d."], "values": {"filled_shells": {"Hf 5d": {"electrons_per_atom": 2.9, "centre_eV": -2.83, "lower_mark_eV": -5.5, "upper_mark_eV": -1.1}, "Ru 4d": {"electrons_per_atom": 7.5, "centre_eV": -2.09, "lower_mark_eV": -4.5, "upper_mark_eV": -0.5}, "Al 3p": {"electrons_per_atom": 2.0, "centre_eV": -3.45, "lower_mark_eV": -6.6, "upper_mark_eV": -0.8}}, "states_at_the_fermi_level_per_eV_per_atom": 0.78, "mean_states_per_eV_per_atom_in_ranges_from_the_fermi_level": {"−1.5 to 0 eV": 1.19, "−0.3 to 0 eV": 0.92, "0 to 0.3 eV": 0.55, "0 to 1.5 eV": 0.25}, "shares_at_the_fermi_level_percent": {"Ru 4d": 84, "Al 3p": 9, "Hf 5d": 2, "the rest": 5}, "states_at_the_fermi_level_per_eV_per_atom_of_its_element": {"Hf 5d": 0.19, "Ru 4d": 1.3, "Al 3p": 0.17}}, "structure": {"cell": {"a": 4.291, "b": 6.062, "c": 12.826}, "sites": [["Hf", "2a", 0, 0, 0], ["Ru", "4h", 0, 0.237, 0.5], ["Ru", "8l", 0, 0.2566, 0.1708], ["Al", "2d", 0.5, 0, 0.5], ["Al", "4i", 0, 0, 0.3312], ["Al", "4j", 0.5, 0, 0.1644]], "relaxed_in": "r²SCAN", "starting_structure": "a calculated one from the Alexandria database"}, "ground_state": {"method": "r²SCAN", "program": "our DFT code", "energy_above_hull_meV_per_atom": 0, "magnetic_order": "none"}, "notes_on_the_results": {"notes": ["Within 1.5 eV of the Fermi level the density of states, per eV and atom and averaged over about 0.1 eV, is highest (1.45) at −0.75 eV. Within 1.5 eV of the Fermi level it is lowest (0.10) at the upper end of that range."]}, "run_times": {"this_property": ["Our DFT code, r²SCAN single point with density of states (12 atoms, 9×9×9 k-mesh, 16×16×16 k-mesh for the density of states): 47 s on 16 vCPUs (AMD EPYC)."]}}